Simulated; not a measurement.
{"series": "Capture at the (+2/+1) level of C_N in β-Si₃N₄, alone and with a neighbouring defect", "what_changes": "the neighbour", "about": "These values are gathered from the members' own records, and the series may have further members that aren't given here. A pair of members is compared in the methods that have both. The methods disagree on it if two put it in opposite orders, each by more than any stated margin, and it's otherwise too close to tell if one is within that margin. Signs are counted likewise. A percentage is null where the mean size is within the margin. Agreement between methods doesn't show that they're right.", "quantities": [{"quantity": "the level above the valence band, in eV", "methods_and_checks": ["DFT, in supercells of 120 to 224 sites, with the screened hybrid HSE06, r²SCAN with 1/ε∞ of exact exchange (DD-r²SCAN), the middle-range hybrid HISS and plain r²SCAN. Each has its own band edges and its own curves, along the line between the two charges' minima. A small v is a vacancy. HSE06's levels passed their lab check, missing 55 measured ones, mostly in Si, Ge and GaN, by 0.13 eV on average (10% of the gap), while HISS's and r²SCAN's failed it. HSE06's differences within a host missed by 0.14 eV, nearly their own mean size, its only three in oxides were about 0.4 eV too shallow, and no gate oxide or silicon nitride was checked."], "members": [{"member": "B_Si–C_N", "note": "It lies on site 1 of N's 2 kinds (3 Si at a mean 1.73 Å in the crystal). Its own record has further notes. It's outside the gap in r²SCAN.", "HSE06": 0.15, "DD-r²SCAN": 0.55, "HISS": 0.56, "r²SCAN": -0.53}, {"member": "C_N–P_Si", "note": "It lies on site 1 of N's 2 kinds (3 Si at a mean 1.73 Å in the crystal). Its own record has further notes. It's outside the gap in r²SCAN.", "HSE06": 0.36, "DD-r²SCAN": 0.61, "HISS": 0.64, "r²SCAN": -0.45}], "agreement": {"margin": 0.03, "all methods": {"on_each_member's_sign": {"agree": 0}, "on_each_pair's_order": {"agree": 1, "disagree": 0}}, "DD-r²SCAN against HSE06": {"on_each_member's_sign": {"disagree": 0}, "on_each_pair's_order": {"agree": 1, "disagree": 0}, "mean_difference": 0.325, "mean_absolute_difference_as_percent_of_the_mean_size": 127.5, "mean_absolute_difference_in_changes_between_members_as_percent_of_their_mean_size": 71.4}, "HISS against HSE06": {"on_each_member's_sign": {"disagree": 0}, "on_each_pair's_order": {"agree": 1, "disagree": 0}, "mean_difference": 0.345, "mean_absolute_difference_as_percent_of_the_mean_size": 135.3, "mean_absolute_difference_in_changes_between_members_as_percent_of_their_mean_size": 61.9}, "r²SCAN against HSE06": {"on_each_member's_sign": {"agree": 0}, "on_each_pair's_order": {"agree": 1, "disagree": 0}, "mean_difference": -0.745, "mean_absolute_difference_as_percent_of_the_mean_size": 292.2, "mean_absolute_difference_in_changes_between_members_as_percent_of_their_mean_size": 61.9}}}, {"quantity": "the mean of the two charges' relaxation energies, in eV", "methods_and_checks": ["DFT, in supercells of 120 to 224 sites, with the screened hybrid HSE06, r²SCAN with 1/ε∞ of exact exchange (DD-r²SCAN), the middle-range hybrid HISS and plain r²SCAN. Each has its own band edges and its own curves, along the line between the two charges' minima. A small v is a vacancy. These missed their lab check: 20 in HSE06, mostly in GaN, were too large by 0.17 eV on average (53% of their mean), as an offset and not a factor, though changes within a host were good to 28%."], "members": [{"member": "B_Si–C_N", "note": "It lies on site 1 of N's 2 kinds (3 Si at a mean 1.73 Å in the crystal). Its own record has further notes.", "HSE06": 1.52, "DD-r²SCAN": 1.63, "HISS": 1.69, "r²SCAN": 1.3}, {"member": "C_N–P_Si", "note": "It lies on site 1 of N's 2 kinds (3 Si at a mean 1.73 Å in the crystal). Its own record has further notes. In r²SCAN the relaxation energy of C_N–P_Si(+2) is from a calculated point that the curves leave out, where the carrier has partly spread.", "HSE06": 2.37, "DD-r²SCAN": 2.51, "HISS": 2.71}]}, {"quantity": "the classical barrier to capturing a hole, in eV, where the level is in the gap and the curves give one under 2.5", "methods_and_checks": ["DFT, in supercells of 120 to 224 sites, with the screened hybrid HSE06, r²SCAN with 1/ε∞ of exact exchange (DD-r²SCAN), the middle-range hybrid HISS and plain r²SCAN. Each has its own band edges and its own curves, along the line between the two charges' minima. A small v is a vacancy. These missed their lab check: half of 16 in HSE06 were 0.12 to 2.3 eV where the measured activation energy is under 0.09, so a high one doesn't show that the real capture is slow."], "members": [{"member": "B_Si–C_N", "note": "It lies on site 1 of N's 2 kinds (3 Si at a mean 1.73 Å in the crystal). Its own record has further notes."}, {"member": "C_N–P_Si", "note": "It lies on site 1 of N's 2 kinds (3 Si at a mean 1.73 Å in the crystal). Its own record has further notes."}]}]}